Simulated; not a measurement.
{"formula": "Mg2RhAg", "space_group": "Fm-3m", "property": "plasma frequency and Fermi velocity", "method": {"name": "r²SCAN", "program": "The DFT code and BoltzTraP2 26.3.1", "known_error": "In our tests on 28 metals, its plasma frequencies missed the measured ones by 13% in the median and were mostly too high, most of all in the magnets Fe and FeSn, at 1.7 and 2.6 times the measured."}, "notes": ["BoltzTraP2 interpolated the bands from 726 irreducible k-points. The sums over the Fermi surface are at 300 K, without spin–orbit coupling. The plasma frequency is Drude's, unscreened. All electrons are taken to have one mean free path λ, which isn't calculated. Correlations that make electrons heavier are left out."], "values": {"plasma_frequency_eV": 6.65, "rms_fermi_velocity_1e5_m_per_s": 8.59, "resistivity_times_mean_free_path_1e-16_ohm_m2": 9.98}, "structure": {"cell": {"a": 6.359}, "sites": [["Mg", "8c", 0.25, 0.25, 0.25], ["Rh", "4a", 0, 0, 0], ["Ag", "4b", 0.5, 0.5, 0.5]], "relaxed_in": "r²SCAN", "starting_structure": "a calculated one from the Alexandria database"}, "ground_state": {"method": "r²SCAN", "program": "dft", "energy_above_hull_meV_per_atom": 22, "magnetic_order": "none"}, "notes_on_the_results": {"notes": ["On their own k-mesh, these sums have 0.37 states per eV and atom at the Fermi level.", "The remaining notes are on the crystal's structure and ground state.", "The crystal's relaxation began in space group I4/mmm with 4 atoms in the primitive cell, and ended within 0.03 Å of the higher symmetry of space group Fm-3m.", "The crystal lies 22 meV per atom above another structure of this formula, one from OQMD in space group P4/mmm."]}, "run_times": {"this_property": ["r²SCAN single point with band energies, 5 runs (4 atoms, 9×9×9 k-mesh): from 11 s (bands at 320 k-points) to 14 s (bands at 726 k-points) on 4 vCPUs (Intel Xeon), summing to 64 s.", "BoltzTraP2, band interpolation and Boltzmann transport, 3 runs (4 atoms, 3 bands): from 11 s (288 irreducible k-points) to 12 s (114 irreducible k-points) on 4 vCPUs (Intel Xeon), summing to 34 s.", "Together these used 6.5 vCPU-minutes."]}}